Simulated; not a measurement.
{"formula": "WS2", "space_group": "P6_3/mmc", "property": "point defect", "of": {"defect": "Zn on W's site"}, "method": {"name": "r²SCAN+rVV10 supercell at one k-point, searched from several starting structures in PBEsol, corrected for its size, and set against HSE06's band edges, with the energies of the states that are stable or nearly so from a larger supercell of 114 atoms", "program": "VASP 6.6.1, with our DFT code for the band edges and the permittivity, and pydefect 0.10.1 for the correction", "known_error": "This sort of defect wasn't checked systematically, but donors' levels deeper than 0.1 eV were 0.4 eV from measured ones on average, and anion vacancies' 0.6 eV; formation energies were 0.5 eV off for Schottky and Frenkel pairs, nearly all in halides, and a like calculation of neutral oxygen vacancies was 0.8 eV off; those tests had no larger supercell."}, "notes": ["Charges from +2 to −2 were calculated, in a supercell of 54 atoms whose images lie 9.5 Å apart. There, at one mean-value k-point, away from Γ, VASP relaxed 21 defect structures with PBEsol, and then, with r²SCAN+rVV10, the best at each charge that the defect held. A relaxation stops, often at its first step in the second functional, once it is predicted to gain under 4 meV more in the first or 8 meV in the second, and that gain is counted. One that runs out of steps may have up to 50 meV left. The size correction (after Kumagai and Oba) uses a static permittivity of 5.4 to 13.3 by axis.", "The remaining notes are on the crystal's structure and ground state.", "The gap in r²SCAN+rVV10 is typically 20 to 30% too narrow, by our tests."], "caution": "Some of these results are doubtful; see the notes after them.", "structure": {"cell": {"a": 3.17, "c": 12.492}, "sites": [["W", "2c", "1/3", "2/3", 0.25], ["S", "4f", "1/3", "2/3", 0.6249]], "relaxed_in": "r²SCAN+rVV10", "starting_structure": "a measured one from the Crystallography Open Database"}, "values": {"host_band_gap_eV": 1.58, "stable_charges": [0, -1, -2], "further_charges_may_be_stable": true, "transition_levels": [{"charges": "0/-1", "above_valence_band_eV": 0.32, "below_conduction_band_eV": 1.26}, {"charges": "-1/-2", "above_valence_band_eV": 1.06, "below_conduction_band_eV": 0.51}], "formation_energy_with_fermi_level_at_valence_band_top_eV": {"+2": 5.07, "+1": 4.65, "0": 4.31, "-1": 4.63, "-2": 5.69}, "formation_energy_with_fermi_level_in_mid_gap_eV": 3.84, "growth_for_these_energies": {"favours_the_defect": "most", "chemical_potentials_from_elements_at_0_K_eV": {"Zn": -1.95, "W": -2.75}, "in_equilibrium_with": ["elemental S", "solid ZnS from the Materials Project"]}, "capture_of_a_carrier": {"charge_before": -2, "captures": "hole", "zero_phonon_line_eV": 1.06, "relaxation_energy_eV": 0.05, "mean_phonon_energy_meV": null, "huang_rhys_factor": null, "classical_barrier_to_nonradiative_capture_eV": null, "emission_peak_if_radiative_eV": 1.01, "emission_width_at_300_K_eV": 0.12}}, "ground_state": {"method": "r²SCAN+rVV10", "program": "our DFT code", "energy_above_hull_meV_per_atom": 0, "magnetic_order": "none"}, "notes_on_the_results": {"notes": ["Aligned by the mean electrostatic potential, HSE06's valence-band top lies 0.23 eV below r²SCAN+rVV10's, and its conduction-band bottom 0.20 eV above r²SCAN+rVV10's, whose gap is 1.15 eV with the supercell's settings. These values leave out spin–orbit coupling, which narrows the ground state's gap by 0.05 eV. Unless it is said below, a deep level stays put while those edges move, so its depth changes by that edge's shift.", "With r²SCAN+rVV10, VASP also relaxed the states that are stable or nearly so in a larger supercell, of 114 atoms whose images lie 13.8 Å apart, and corrected them likewise. That changed their energies by +0.07 eV at +1, +0.05 eV at 0, −0.03 eV at −1 and −0.07 eV at −2. The results include those changes, while the structures, the relaxation that follows a capture and any other state's energy are the first cell's. Counting from the valence-band top, the first cell alone gave (0/−1) at 0.41 eV; (−1/−2) at 1.10 eV.", "No positive state was found to be stable in the gap (though the crossing (+1/0) lies only 0.34 eV inside the valence band).", "At a charge of −2, it has 6 S at 2.45 to 2.49 Å, where W had 6 S at 2.41 Å. At a charge of −1, with one unpaired electron and 65% of the atoms' spin on three W, it has 6 S at 2.46 to 2.49 Å, where W had 6 S at 2.41 Å. At a charge of 0, it has 6 S at 2.47 to 2.50 Å, where W had 6 S at 2.41 Å.", "At a charge of +2 it or the atoms near it can rearrange, but the best such structure that was found misses being stable by 0.76 eV where it comes nearest: it has 4 S at 2.26 to 2.49 Å, where W had 6 S at 2.41 Å (of which 2 S are now 2.95 to 3.13 Å away), and lies 0.6 Å off the site.", "At a charge of −2 the defect can capture a hole from the valence-band top, which frees 1.06 eV. The atoms then move, by 1.4 amu^½ Å in mass-weighted distance, and give 0.05 eV to phonons, so the emission peaks at 1.01 eV. They relax too little within the cell for the phonons' energy to be told from noise, but by a classical estimate the band is 0.12 eV wide at half its height at 300 K. As it came, that energy is 27 meV, for a Huang–Rhys factor of 1.9, which is only for information. The two states' parabolas cross 4.8 eV up, which is the classical barrier to capture without light. Any error in HSE06's gap passes into these energies. With so little relaxation the barrier can't be told from noise either. In our tests in GaN, this method's emission peaks were 0.15 to 0.9 eV too low.", "The spin isn't settled, since in the first supercell, with two unpaired electrons the charge of 0 lies only about 0.02 eV higher than with none; and with three unpaired electrons the charge of −1 lies only about 0.13 eV higher than with one; and with two unpaired electrons the charge of −2 lies only about 0.05 eV higher than with none. Not every starting structure settled in the search for a distortion that traps a hole at a charge of −2, so a lower state at a charge of −1 may have been missed.", "At a charge of +1, where it isn't stable, the last carriers may be the band's own, which only so small a cell holds near the defect. No charge more negative than −2 was calculated, though it may reach one, so a level may be missing, and the formation energy too high. This Zn has four valence electrons fewer than the W that it replaces, so the defect could take electrons as far as a charge of −4, and may well have further acceptor levels. Each charge's spin was chosen at a k-point that splits degenerate levels, and in PBEsol unless another came close there, so a higher one may be the true one. This Zn has no valence electron left to give once the defect's charge is −2, so at 0 the further holes are on the host's atoms. Only the nearest neighbours are listed, so longer bonds may be left out.", "The functionals r²SCAN+rVV10 and HSE06 agree that this defect can turn negative (an acceptor level), and that it is stable at a charge of 0, −1 and −2. A level counts here however deep it is, and needn't dope the crystal. Further charges may be stable in each. Of the levels that can be compared, (−1/−2) differs most: r²SCAN+rVV10 and HSE06 put it 67% and 72% of the way up their gaps, and differ by 5% of the gap. These results aren't independent: the hybrid starts from r²SCAN+rVV10's structures and spins and tries no other charge, and r²SCAN+rVV10 takes HSE06's band edges. The defect wasn't calculated in DD-RSH-CAM.", "Across a series of dopants on W's site in this crystal, r²SCAN+rVV10, HSE06 and DD-RSH-CAM agree on the trend of the levels that all three give as values. Among 7 dopants, 22 pairs of those levels have the same charges and lie at least 5% of the gap apart in some functional, and all three put 22 of these pairs in the same order. That leaves out any level that one of them doesn't settle, on which they may agree less. On whether a dopant can turn positive, negative, both or neither anywhere in the gap, they agree for 7 of the 7 whose stable charges all three give."]}, "run_times": {"this_property": ["Our DFT code, r²SCAN single point, 2 runs (6 atoms): 5 s (98 k-points) and 5 s (432 k-points) on 4 vCPUs (AMD EPYC).", "Our DFT code, r²SCAN single point with band energies, 4 runs (6 atoms): from 4 s (98 k-points, bands at 7 k-points) to 5 s (98 k-points, bands at 21 k-points) on 4 vCPUs (AMD EPYC), summing to 18 s.", "Our DFT code, HSE06 single point with band energies (6 atoms, 243 k-points, bands at 4 k-points): 33 s on 16 vCPUs (AMD EPYC).", "Our DFT code, r²SCAN DFPT Γ-point phonons, permittivity and Born charges with their ground state (6 atoms, 243 k-points, further k-points of its own for the field's response): 18 s on 16 vCPUs (AMD EPYC).", "pydefect, finite-size charge corrections, 26 runs: 2 to 3 s each on 4 vCPUs (AMD EPYC), summing to 57 s.", "Its runs, timed or not, include those on the perfect crystal, and any on an element, but not those behind its hull of competing phases."]}}